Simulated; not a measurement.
{"property": "adsorption energy", "adsorbate": "AlMe2Cl", "adsorbate_name": "chlorodimethylaluminium", "adsorbate_formula": "C2H6AlCl", "surface": "bare anatase TiO₂(001)", "series": ["Adsorption of the methylaluminium chlorides on bare anatase TiO₂(001), changing the number of Cl", "Adsorption of compounds of Al on bare anatase TiO₂(001), changing the ligands", "Adsorption of AlMe2Cl on bare TiO₂ and SrTiO₃, changing the form and face", "Adsorption of AlMe2Cl on anatase TiO₂(001), changing how the surface is ended"], "definition": "The energy of the slab with one adsorbate, less those of the relaxed clean slab and the free adsorbate, so that a negative one means binding. It has no zero-point, thermal or spin–orbit term.", "method": "Plane-wave PAW DFT, with a dipole correction and Gaussian smearing of 0.01 eV, extrapolated to none. r²SCAN+rVV10 relaxed the slabs at a cutoff of 570 eV with a shifted 2×2 mesh. rev-vdW-DF2, RPBE-D3, HSE06-D3 and ωB97M-V are self-consistent single points on those structures, at 510 eV (570 for ωB97M-V). D3 is the dftd3 library's, with zero damping for RPBE and Becke–Johnson damping for HSE06. The free adsorbate is in a box, at Γ, relaxed from a conformer that the learned potential OrbMol chose. The DFT code's cutoffs are the middle of a smooth edge, and its single points have its search for lower electronic states. The slab's runs have no spin, and that with the adsorbate was tested for a magnetic state.", "slab": "The slab was cut from the bulk crystal, with 4 trilayers, of which the lowest 2 are held. Its back is bare and relaxed. Its cell has 72 O and 36 Ti, and one adsorbate on one side, which is 0.78 per nm².", "search": "The learned potential PET-MAD with D3 and another learned potential proposed poses from 240 starts and 48 further moves. DFT took a few steps in 12 trials, and went on to relax 3. The search was for the whole molecule, and didn't look for its reactions, whose products may lie much lower. Starts were put in contact, so a barrier may lie between the gas and a structure here.", "known_errors": "Against 25 measured energies of small molecules on bare MgO, TiO₂ and ZnO, r²SCAN+rVV10 passed our check. It missed them by 0.12 eV on average (20% of their mean), always binding too strongly, and changes between like cases by 0.08 eV (23%). The other methods' errors in the energies were 9% in rev-vdW-DF2, 17% in RPBE-D3, 24% in HSE06-D3 and 19% in ωB97M-V. None of those adsorbates had Al or Cl, so this case counts as unchecked. In 76 adsorptions of molecules on silicon and, less often, its oxide and nitride, mostly weak ones, the mean differences from our values corrected to CCSD(T) were 8% (0.05 eV) for r²SCAN+rVV10, 10% for rev-vdW-DF2, 12% for ωB97M-V, 15% for RPBE-D3 and 17% for HSE06-D3. In 70 random cases, two searches that were at least as thorough as this one differed by over 0.05 eV in five (by up to 1.2 eV, or about 50%), and in a sixth only one of them found a minimum with the molecule whole. So a lower structure is missed in a few per cent or more. In 25 cases, 1.3 to 2 times the area moved the energy by 0.02 eV on average (1%), and 0.19 at most. In 27 cases on nine crystalline faces, a slab half as thick again moved it by 0.01 eV on average (1%) and 0.08 at most, but on rutile TiO₂(110) the thickness moved it by up to 0.3 eV (12%).", "notes": ["This slab is the plain cut, which leaves out any reconstruction of the real clean face. An adsorbate can open its strained Ti–O–Ti bridges.", "The energies count from a single molecule, but its vapour can be largely dimers or larger clusters, from which it would bind less strongly.", "The energies here count from a higher, metastable form."], "adsorption_energy_eV": {"r²SCAN+rVV10": -3.19, "rev-vdW-DF2": -2.54, "RPBE-D3": -2.31, "HSE06-D3": -3.35, "ωB97M-V": -3.11}, "agreement": "The 5 functionals agree on the sign. They span 1.04 eV, or 33% of r²SCAN+rVV10's value.", "the_same_from_half_of_[AlMe2Cl]2_eV": {"r²SCAN+rVV10": -2.47, "rev-vdW-DF2": -1.9, "RPBE-D3": -1.73, "HSE06-D3": -2.64, "ωB97M-V": -2.42}, "lower_product_from_another_start": {"about": "So in r²SCAN+rVV10 the whole adsorbate is at best metastable. The barrier to this wasn't calculated and may be high, and other products may lie lower.", "binding": "It is split into CH3AlCl (bonded to the surface's O and Ti) and CH3 (bonded to the surface's Ti). Within the adsorbate 1 Al–C bond opened. Within the slab 2 Ti–O bonds opened.", "energy_from_the_same_zero_eV": {"r²SCAN+rVV10": -4.09, "rev-vdW-DF2": -3.54, "RPBE-D3": -3.39, "HSE06-D3": -4.41, "ωB97M-V": -4.12}}, "log10_of_the_desorption_rate_per_s": {"about": "Only an estimate, which takes the binding energy for the barrier. Its prefactor of 1e16 per second is assumed, and could be off by two or three powers of ten. Each 0.1 eV of error in the energy is about another, and r²SCAN+rVV10 mostly binds too strongly, so the true rate is probably higher, and may lie outside the range. A reaction may come first.", "150 °C": {"r²SCAN+rVV10": -22, "range_over_the_functionals": [-24, -12]}, "300 °C": {"r²SCAN+rVV10": -12, "range_over_the_functionals": [-13, -4]}}, "in_r²SCAN+rVV10": {"geometry": {"about": "A bond here is a distance within 0.4 Å of the sum of two covalent radii, or 0.3 Å with H.", "binding": "2 of its C are each bonded to 1 Ti of the surface; its Al is bonded to 3 O of the surface.", "bonds_to_the_surface": {"adsorbate C (which had bonds to 1 Al and 3 H) to surface Ti (which had bonds to 5 O)": {"ang": [2.2, 2.2], "bond_index_ICOBI": [0.57, 0.56]}, "adsorbate Al (which had bonds to 2 C and 1 Cl) to surface O (which had bonds to 2 Ti)": {"ang": [1.83, 1.84], "bond_index_ICOBI": [0.51, 0.51]}, "adsorbate Al (which had bonds to 2 C and 1 Cl) to surface O (which had bonds to 3 Ti)": {"ang": [2.02], "bond_index_ICOBI": [0.32]}}, "height_of_its_lowest_Al_over_the_outermost_O_ang": 0.67, "its_most_changed_bonds_free_and_adsorbed_ang": {"Al–C": [[1.937, 2.283], [1.937, 2.282]], "Al–Cl": [[2.112, 2.294]], "C–H": [[1.093, 1.108], [1.094, 1.108], [1.093, 1.096], [1.091, 1.088]]}, "angles_free_and_adsorbed_deg": {"at its bonded Al": [[116.4, 116.5, 127.1], [83.7, 97.5, 97.6]]}, "largest_move_in_the_slab_but_for_H_ang": {"O": 0.45}, "shortest_distance_to_its_periodic_images_ang": 6.06}, "parts_of_the_energy_eV": {"straining_the_slab": 2.18, "straining_the_adsorbate": 3.9, "between_its_periodic_images_without_the_slab": 0.0, "joining_the_two_in_those_shapes": -9.27}, "rVV10's_term_within_the_whole_eV": -0.48, "bader_charges_e": {"net_on_the_adsorbate's_atoms": 0.56, "at_its_closest_bonds_before_and_after": {"adsorbate C (which had bonds to 1 Al and 3 H)": [-0.77, -0.64], "surface Ti (which had bonds to 5 O)": [2.29, 2.24], "surface O (which had bonds to 2 Ti)": [-1.1, -1.3], "adsorbate Al (which had bonds to 2 C and 1 Cl)": [2.36, 2.54]}}, "dipole_of_the_free_adsorbate_debye": 2.09, "shift_of_the_vacuum_level_on_adsorption_eV": 0.46, "other_relaxed_structures": [{"binding": "Its Cl is bonded to 1 Ti of the surface; its Al is bonded to 1 O of the surface. Within the slab 1 Ti–O bond opened.", "closest_bonds": ["adsorbate Cl (which had bonds to 1 Al) to surface Ti (which had bonds to 5 O), 2.40 Å", "adsorbate Al (which had bonds to 2 C and 1 Cl) to surface O (which had bonds to 2 Ti), 1.77 Å"], "energy_from_the_same_zero_eV": -2.86}], "structure": {"about": "In Å, from the slab's nearest atom, with z along the outward normal.", "cell_ang": [[11.325, 0.0, 0.0], [0.0, 11.325, 0.0], [0.0, 0.0, 29.0]], "adsorbate": ["Al 1.51 -0.68 0.79", "C 3.04 -2.00 1.85", "H 2.83 -1.16 2.52", "H 4.15 -1.97 1.81", "H 2.74 -2.92 2.35", "C -0.01 -2.00 1.86", "H 0.30 -2.92 2.35", "H -1.11 -1.97 1.82", "H 0.20 -1.17 2.53", "Cl 1.51 1.05 2.29"], "nearest_atoms_of_the_slab": ["O 0.00 0.00 0.00", "O 3.02 0.00 0.00", "O 1.51 -2.11 -0.63", "Ti 3.42 -2.58 -0.23", "Ti -0.39 -2.58 -0.23", "O -0.35 -4.29 0.13", "O 3.38 -4.29 0.13", "O 5.24 -2.20 -0.68", "O -2.22 -2.20 -0.68", "O 1.51 2.01 -0.90", "Ti -0.34 1.70 -0.44", "Ti 3.36 1.70 -0.44", "O 3.46 3.53 0.24", "O -0.44 3.53 0.24", "Ti 7.17 -2.38 -0.40", "Ti 1.51 -2.23 -2.70", "O 7.17 -0.27 0.13"]}}, "orbital_levels_from_the_vacuum_eV": {"about": "A thin slab's edges differ from a thick crystal's, and may be those of either face. An empty level within 1.2 eV of the vacuum is left out.", "r²SCAN+rVV10": {"clean_slab_over_the_whole_zone": {"highest_filled": -6.82, "lowest_empty": -4.43}, "free_adsorbate": {"highest_filled": -6.88}, "clean_slab_on_the_mesh": {"highest_filled": -6.86, "lowest_empty": -4.22}, "with_the_adsorbate_on_the_mesh": {"highest_filled": -7.03, "lowest_empty": -4.7, "shares_of_those_on_the_adsorbate": [0.66, 0.0]}}, "HSE06": {"clean_slab_over_the_whole_zone": {"highest_filled": -7.5, "lowest_empty": -3.97}, "free_adsorbate": {"highest_filled": -7.51}, "clean_slab_on_the_mesh": {"highest_filled": -7.55, "lowest_empty": -3.75}, "with_the_adsorbate_on_the_mesh": {"highest_filled": -7.63, "lowest_empty": -4.27, "shares_of_those_on_the_adsorbate": [0.66, 0.0]}}}, "runs_below": "They are those on the slab with its adsorbate, and any that ran out of memory. The references' had like inputs, and are left out with their warnings. The first steps were stopped after six on purpose, which the DFT code can call a failure.", "run_times": ["relaxations with a learned potential, and not DFT (118 atoms): 38 s on one shared H100.", "search for poses with the learned potential PET-MAD-S 1.6.0 and D3 (118 atoms): 2,073 s on 16 vCPUs (AMD EPYC).", "r²SCAN+rVV10 first steps from several poses in the DFT code, 4 runs (118 atoms): 674 to 1,526 s each on 8 vCPUs (AMD EPYC, Intel Xeon).", "r²SCAN+rVV10 relaxation, 2 runs (118 atoms): 499 to 969 s each on 8 vCPUs (Intel Xeon).", "r²SCAN+rVV10 single point, 3 runs (118 atoms): 399 to 584 s each on 16 vCPUs (AMD EPYC).", "rev-vdW-DF2 and RPBE single points, 2 runs (118 atoms): 146 to 150 s each on 8 vCPUs (AMD EPYC).", "HSE06 single point, 2 runs (118 atoms): 27 to 29 s each on one H200.", "ωB97M-V single point, 2 runs (118 atoms): 82 to 87 s each on one H200.", "run in the DFT code that needed more memory: 62 s on 8 vCPUs (AMD EPYC)."]}